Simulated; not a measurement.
{"formula": "Cs2CuNbS4", "space_group": "Fddd", "property": "electric field gradients and quadrupole couplings", "method": {"name": "r²SCAN+rVV10", "program": "dft", "known_error": "In our tests on 74 crystals, 83 quadrupole couplings of various elements lay typically 10% from the measured ones, and within 25% four times in five, though small ones can be far off."}, "notes": ["The gradients are for atoms at rest. Vzz is the tensor's principal value of largest size. A coupling is the size of eQVzz/h, for the isotope's tabulated quadrupole moment Q (Stone, IAEA, INDC(NDS)-0833, 2021).", "The remaining notes are on the crystal's structure and ground state.", "r²SCAN+rVV10 puts Cu's and Ag's filled d levels too high, so such a compound's gap is typically 0.6 to 1.1 eV too narrow, and can close."], "caution": "Some of these results are doubtful; see the notes after them.", "values": {"sites": {"Cs": {"Vzz_1e21_V_per_m2": -4.46, "asymmetry": 0.97, "isotope": "133Cs", "quadrupole_coupling_size_MHz": 0.37, "highest_NQR_line_MHz": 0.071}, "Cu": {"Vzz_1e21_V_per_m2": -1.45, "asymmetry": 0.18, "Vzz_axis": "along a", "isotope": "63Cu", "quadrupole_coupling_size_MHz": 7.7, "highest_NQR_line_MHz": 3.87}, "Nb": {"Vzz_1e21_V_per_m2": -5.65, "asymmetry": 0.38, "isotope": "93Nb", "quadrupole_coupling_size_MHz": 43.8, "highest_NQR_line_MHz": 7.2}, "S": {"Vzz_1e21_V_per_m2": 3.85, "asymmetry": 0.45, "isotope": "33S", "quadrupole_coupling_size_MHz": 6.46, "highest_NQR_line_MHz": 3.34}}}, "structure": {"origin_choice": 2, "cell": {"a": 5.581, "b": 14.055, "c": 24.314}, "sites": [["Cs", "16g", 0.125, 0.125, 0.3008], ["Cu", "8a", 0.125, 0.125, 0.125], ["Nb", "8b", 0.125, 0.125, 0.625], ["S", "32h", 0.1212, 0.281, 0.8227]], "relaxed_in": "r²SCAN+rVV10", "starting_structure": "a calculated one from the Alexandria database"}, "ground_state": {"method": "r²SCAN+rVV10", "program": "dft", "energy_above_hull_meV_per_atom": 0, "magnetic_order": "none"}, "notes_on_the_results": {"notes": ["By Löwdin's projections, Cu's d orbitals hold 9.70 electrons, and dxy + dx²−y² − (dxz + dyz)/2 − dz² is +0.03, with z along the axis of Vzz. These counts move charge from anions to cations, so they compare only between sites with like neighbours, and to about 0.03 electron. A positive imbalance makes Vzz more positive, but uneven p orbitals, which aren't counted, often outweigh it.", "Where the asymmetry is near 1, Vzz's sign and axis say little."]}, "run_times": {"this_property": ["r²SCAN+rVV10 single point with electric field gradients (16 atoms, 80 k-points): 16 s on 16 vCPUs (Intel Xeon).", "r²SCAN+rVV10 single point (16 atoms, 80 k-points): 20 s on 16 vCPUs (Intel Xeon).", "Together these used 9.6 vCPU-minutes."]}}